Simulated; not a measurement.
{"formula": "Ca2Pd3CuAl4", "space_group": "P-4m2", "property": "Bader charges", "method": {"name": "r²SCAN, with Bader's analysis of the density", "program": "our DFT code", "known_error": "In our tests on over 100 crystals, our DFT code's and VASP's mean charges of an element differed by 0.01 e in the median, and by about 0.3 e at most, in perchlorates, where our DFT code's match a calculation with all the electrons."}, "notes": ["Sites are numbered by element in the order of the structure's list, and are given only where an element's atoms differ by 0.05 e or more.", "A Bader charge is not an oxidation state: in a salt it's usually smaller, and in an alloy it also counts how the atoms share the space.", "Our own script averages the atoms' charges, and gives any maximum of the density on a bond between two like atoms of a non-metal or metalloid to those atoms.", "Electrons between the atoms, as in an electride, count as an atom's unless the density has a maximum there."], "values": {"mean_charges_e": {"Ca": 1.43, "Pd": -2.46, "Cu": -1.19, "Al": 1.43}, "charges_of_unlike_sites_e": {"Pd1": -1.99, "Pd2": -2.7, "Al1": 1.48, "Al2": 1.47, "Al3": 1.39}, "mean_basin_volumes_Å3": {"Ca": 14.0, "Pd": 31.9, "Cu": 21.6, "Al": 10.4}}, "structure": {"cell": {"a": 4.331, "c": 9.969}, "sites": [["Ca", "2g", 0, 0.5, 0.2417], ["Pd", "1a", 0, 0, 0], ["Pd", "2g", 0, 0.5, 0.6325], ["Cu", "1b", 0.5, 0.5, 0], ["Al", "1c", 0.5, 0.5, 0.5], ["Al", "1d", 0, 0, 0.5], ["Al", "2g", 0, 0.5, 0.8817]], "relaxed_in": "r²SCAN", "starting_structure": "a calculated one from the Alexandria database"}, "ground_state": {"method": "r²SCAN", "program": "our DFT code", "energy_above_hull_meV_per_atom": 52, "magnetic_order": "none"}, "run_times": {"this_property": ["Our DFT code, r²SCAN single point with Bader charges (10 atoms, 486 k-points): 43 s on 4 vCPUs (AMD EPYC)."]}}